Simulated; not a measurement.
{"material": "amorphous BaTiO₃ on GaN", "family": "amorphous insulators on GaN and silicon carbide", "design": {"channel": "GaN", "host": "Ti", "guest": "Ba", "share": 0.5, "nitrogen": 0}, "what": "one periodic stack of amorphous BaTiO₃ and GaN(0001), with two interfaces", "formula": "Ba20Ga120Ti20H18N120O69", "method": "Quenched from the melt with the learned potential PET-MAD, and partly relaxed in r²SCAN with the channel's inner planes held. The barriers use this stack's line-up, HSE06 edges for the channel, and dielectric-dependent PBE0 edges for the vibrating glass. The channel is two mirrored halves, whose backs are capped with hydrogen and face each other across a gap.", "check_against_measurements": {"summary": "Barriers for holes were compared with 18 photoemission values from three groups, mostly of simple oxides on GaN. A change of insulator within one group's values was 0.63 eV off, against 1.03 eV for predicting no change, but among the metal oxides alone it was hardly better than predicting no change. Barriers for electrons failed the same check (1.6 eV off, no better than no change), and oxynitrides, the interface's own dipole and the other properties are unchecked.", "properties": {"barrier for holes": {"bar": "missed, with an error in a change of 0.63 eV, where 0.5 was allowed and predicting no change gives 1.03", "least_change_taken_as_resolved": "0.65 eV"}}, "failed": {"barrier for electrons": "an error in a change of 1.63 eV, against a bar of 0.50 and 1.60 for predicting no change"}}, "known_limit": "Against 12 measured cases on GaN and SiC, ten of this method's conduction edges were within about 0.8 eV, as often high as low. MgO's was about 3 eV too low, and that of an oxide of Al and Ti 1.5 eV too high. So a change in the barrier for electrons between insulators was no better than predicting none.", "caveats": ["By our own rule, a cell is partly crystallised if its cations' strongest Bragg peak is over half a perfect crystal's. Glassy ones have 0.15 to 0.4 of it, and some lie between.", "The hybrid's gaps of these glasses can miss those of real films by about 2 eV either way. Silica's is 9.9 eV against a measured 8.9 (Afanas'ev and Stesmans, 2000), and MgO's barriers on GaN are 2.3 eV for holes and 0.1 for electrons, against a measured 1.2 and 2.8 (Supardan and colleagues, 2019)."], "against_photoemission": "This very pair wasn't compared. In the check's TiO₂ on GaN, the insulator's conduction edge over the channel's valence edge is 0.53 eV above one group's measured value, and the barrier for holes is 0.34 eV above one group's measured value. This design may miss by another amount.", "quench_ps": 13.8, "partly_crystallised": false, "strongest_bragg_peak_of_the_cations": 0.191, "barriers_ev": {"electrons": 1.585, "holes": 1.149}, "r2scan_gap_at_one_k_point_ev": 2.333, "largest_force_left_ev_angstrom": 0.112, "structure_from_learned_potential": {"lattice_angstrom": [[9.567, 5.524, 0.0], [-9.567, 5.524, 0.0], [0.0, 0.0, 48.779]], "sites_fractional": [["Ga", 0.9879, 0.49, 0.5768], ["Ga", 0.1721, 0.8377, 0.5746], ["Ga", 0.0125, 0.002, 0.5764], ["Ga", 0.1648, 0.3317, 0.5789], ["Ga", 0.325, 0.6648, 0.5773], ["Ga", 0.3555, 0.168, 0.573], ["Ga", 0.5021, 0.5056, 0.5794], ["Ga", 0.6696, 0.8549, 0.5743], ["Ga", 0.5165, 0.0129, 0.5735], ["Ga", 0.6473, 0.322, 0.5737], ["Ga", 0.8384, 0.6746, 0.5753], ["Ga", 0.8221, 0.1548, 0.5719], ["N", 0.1573, 0.6611, 0.5634], ["N", 0.3409, 0.997, 0.5603], ["N", 0.18, 0.1693, 0.5642], ["N", 0.3319, 0.5015, 0.5646], ["N", 0.492, 0.8304, 0.5625], ["N", 0.4999, 0.3469, 0.5601], ["N", 0.6687, 0.6788, 0.565], ["N", 0.847, 0.0021, 0.561], ["N", 0.6721, 0.1757, 0.5587], ["N", 0.8224, 0.4954, 0.5642], ["N", 0.0053, 0.8359, 0.561], ["N", 0.9951, 0.3266, 0.5631], ["Ga", 0.1656, 0.6659, 0.5228], ["Ga", 0.3337, 0.9992, 0.521], ["Ga", 0.1684, 0.1675, 0.5231], ["Ga", 0.3335, 0.4998, 0.5237], ["Ga", 0.4978, 0.8318, 0.5221], ["Ga", 0.5, 0.3359, 0.5211], ["Ga", 0.6662, 0.6673, 0.5233], ["Ga", 0.8357, 0.9996, 0.5212], ["Ga", 0.6671, 0.1679, 0.5199], ["Ga", 0.8321, 0.4992, 0.5228], ["Ga", 0.0008, 0.8342, 0.5217], ["Ga", 0.0005, 0.3331, 0.5226], ["N", 0.0, 0.5, 0.5088], ["N", 0.1667, 0.8333, 0.5088], ["N", 0.0, 0.0, 0.5088], ["N", 0.1667, 0.3333, 0.5088], ["N", 0.3333, 0.6667, 0.5088], ["N", 0.3333, 0.1667, 0.5088], ["N", 0.5, 0.5, 0.5088], ["N", 0.6667, 0.8333, 0.5088], ["N", 0.5, 0.0, 0.5088], ["N", 0.6667, 0.3333, 0.5088], ["N", 0.8333, 0.6667, 0.5088], ["N", 0.8333, 0.1667, 0.5088], ["Ga", 0.0, 0.5, 0.4687], ["Ga", 0.1667, 0.8333, 0.4687], ["Ga", 0.0, 0.0, 0.4687], ["Ga", 0.1667, 0.3333, 0.4687], ["Ga", 0.3333, 0.6667, 0.4687], ["Ga", 0.3333, 0.1667, 0.4687], ["Ga", 0.5, 0.5, 0.4687], ["Ga", 0.6667, 0.8333, 0.4687], ["Ga", 0.5, 0.0, 0.4687], ["Ga", 0.6667, 0.3333, 0.4687], ["Ga", 0.8333, 0.6667, 0.4687], ["Ga", 0.8333, 0.1667, 0.4687], ["N", 0.1667, 0.6667, 0.4556], ["N", 0.3333, 1.0, 0.4556], ["N", 0.1667, 0.1667, 0.4556], ["N", 0.3333, 0.5, 0.4556], ["N", 0.5, 0.8333, 0.4556], ["N", 0.5, 0.3333, 0.4556], ["N", 0.6667, 0.6667, 0.4556], ["N", 0.8333, 1.0, 0.4556], ["N", 0.6667, 0.1667, 0.4556], ["N", 0.8333, 0.5, 0.4556], ["N", 0.0, 0.8333, 0.4556], ["N", 1.0, 0.3333, 0.4556], ["Ga", 0.1667, 0.6667, 0.4155], ["Ga", 0.3333, 1.0, 0.4155], ["Ga", 0.1667, 0.1667, 0.4155], ["Ga", 0.3333, 0.5, 0.4155], ["Ga", 0.5, 0.8333, 0.4155], ["Ga", 0.5, 0.3333, 0.4155], ["Ga", 0.6667, 0.6667, 0.4155], ["Ga", 0.8333, 1.0, 0.4155], ["Ga", 0.6667, 0.1667, 0.4155], ["Ga", 0.8333, 0.5, 0.4155], ["Ga", 0.0, 0.8333, 0.4155], ["Ga", 1.0, 0.3333, 0.4155], ["N", 0.0, 0.5, 0.4023], ["N", 0.1667, 0.8333, 0.4023], ["N", 0.0, 0.0, 0.4023], ["N", 0.1667, 0.3333, 0.4023], ["N", 0.3333, 0.6667, 0.4023], ["N", 0.3333, 0.1667, 0.4023], ["N", 0.5, 0.5, 0.4023], ["N", 0.6667, 0.8333, 0.4023], ["N", 0.5, 0.0, 0.4023], ["N", 0.6667, 0.3333, 0.4023], ["N", 0.8333, 0.6667, 0.4023], ["N", 0.8333, 0.1667, 0.4023], ["Ga", 0.0, 0.5, 0.3622], ["Ga", 0.1667, 0.8333, 0.3622], ["Ga", 0.0, 0.0, 0.3622], ["Ga", 0.1667, 0.3333, 0.3622], ["Ga", 0.3333, 0.6667, 0.3622], ["Ga", 0.3333, 0.1667, 0.3622], ["Ga", 0.5, 0.5, 0.3622], ["Ga", 0.6667, 0.8333, 0.3622], ["Ga", 0.5, 0.0, 0.3622], ["Ga", 0.6667, 0.3333, 0.3622], ["Ga", 0.8333, 0.6667, 0.3622], ["Ga", 0.8333, 0.1667, 0.3622], ["N", 0.1667, 0.6667, 0.3491], ["N", 0.3333, 1.0, 0.3491], ["N", 0.1667, 0.1667, 0.3491], ["N", 0.3333, 0.5, 0.3491], ["N", 0.5, 0.8333, 0.3491], ["N", 0.5, 0.3333, 0.3491], ["N", 0.6667, 0.6667, 0.3491], ["N", 0.8333, 1.0, 0.3491], ["N", 0.6667, 0.1667, 0.3491], ["N", 0.8333, 0.5, 0.3491], ["N", 0.0, 0.8333, 0.3491], ["N", 1.0, 0.3333, 0.3491], ["H", 0.3333, 1.0, 0.3282], ["H", 0.1667, 0.1667, 0.3282], ["H", 0.3333, 0.5, 0.3282], ["H", 0.5, 0.8333, 0.3282], ["H", 0.6667, 0.6667, 0.3282], ["H", 0.6667, 0.1667, 0.3282], ["H", 0.8333, 0.5, 0.3282], ["H", 0.0, 0.8333, 0.3282], ["H", 1.0, 0.3333, 0.3282], ["Ga", 0.997, 0.5006, 0.9984], ["Ga", 0.1848, 0.835, 0.0016], ["Ga", 0.0055, 0.0053, 0.9986], ["Ga", 0.1656, 0.3481, 0.9947], ["Ga", 0.3324, 0.6842, 0.0028], ["Ga", 0.3361, 0.1675, 0.9982], ["Ga", 0.4991, 0.5022, 0.0001], ["Ga", 0.6681, 0.8324, 0.0019], ["Ga", 0.4828, 0.9836, 0.0025], ["Ga", 0.6634, 0.3333, 0.0001], ["Ga", 0.8317, 0.6635, 0.0008], ["Ga", 0.8288, 0.1665, 0.0008], ["N", 0.1586, 0.6612, 0.0152], ["N", 0.3321, 0.0059, 0.0157], ["N", 0.1698, 0.1775, 0.0101], ["N", 0.3335, 0.5103, 0.0111], ["N", 0.5072, 0.8343, 0.0159], ["N", 0.4977, 0.3354, 0.0132], ["N", 0.6669, 0.6667, 0.0139], ["N", 0.8367, 0.0011, 0.0132], ["N", 0.656, 0.1599, 0.0119], ["N", 0.8318, 0.497, 0.0135], ["N", 0.0078, 0.835, 0.0101], ["N", 0.9968, 0.3339, 0.0119], ["Ga", 0.1647, 0.6653, 0.0544], ["Ga", 0.3331, 0.0015, 0.0546], ["Ga", 0.1678, 0.1693, 0.0515], ["Ga", 0.3328, 0.5004, 0.0523], ["Ga", 0.5013, 0.8334, 0.0549], ["Ga", 0.4994, 0.3331, 0.0529], ["Ga", 0.6662, 0.6662, 0.0536], ["Ga", 0.8342, 0.0003, 0.0532], ["Ga", 0.6653, 0.1661, 0.0529], ["Ga", 0.8338, 0.4993, 0.0532], ["Ga", 0.0013, 0.834, 0.0523], ["Ga", 0.0009, 0.3342, 0.0523], ["N", 0.0, 0.5, 0.0664], ["N", 0.1667, 0.8333, 0.0664], ["N", 0.0, 0.0, 0.0664], ["N", 0.1667, 0.3333, 0.0664], ["N", 0.3333, 0.6667, 0.0664], ["N", 0.3333, 0.1667, 0.0664], ["N", 0.5, 0.5, 0.0664], ["N", 0.6667, 0.8333, 0.0664], ["N", 0.5, 0.0, 0.0664], ["N", 0.6667, 0.3333, 0.0664], ["N", 0.8333, 0.6667, 0.0664], ["N", 0.8333, 0.1667, 0.0664], ["Ga", 0.0, 0.5, 0.1065], ["Ga", 0.1667, 0.8333, 0.1065], ["Ga", 0.0, 0.0, 0.1065], ["Ga", 0.1667, 0.3333, 0.1065], ["Ga", 0.3333, 0.6667, 0.1065], ["Ga", 0.3333, 0.1667, 0.1065], ["Ga", 0.5, 0.5, 0.1065], ["Ga", 0.6667, 0.8333, 0.1065], ["Ga", 0.5, 0.0, 0.1065], ["Ga", 0.6667, 0.3333, 0.1065], ["Ga", 0.8333, 0.6667, 0.1065], ["Ga", 0.8333, 0.1667, 0.1065], ["N", 0.1667, 0.6667, 0.1196], ["N", 0.3333, 1.0, 0.1196], ["N", 0.1667, 0.1667, 0.1196], ["N", 0.3333, 0.5, 0.1196], ["N", 0.5, 0.8333, 0.1196], ["N", 0.5, 0.3333, 0.1196], ["N", 0.6667, 0.6667, 0.1196], ["N", 0.8333, 1.0, 0.1196], ["N", 0.6667, 0.1667, 0.1196], ["N", 0.8333, 0.5, 0.1196], ["N", 0.0, 0.8333, 0.1196], ["N", 1.0, 0.3333, 0.1196], ["Ga", 0.1667, 0.6667, 0.1597], ["Ga", 0.3333, 1.0, 0.1597], ["Ga", 0.1667, 0.1667, 0.1597], ["Ga", 0.3333, 0.5, 0.1597], ["Ga", 0.5, 0.8333, 0.1597], ["Ga", 0.5, 0.3333, 0.1597], ["Ga", 0.6667, 0.6667, 0.1597], ["Ga", 0.8333, 1.0, 0.1597], ["Ga", 0.6667, 0.1667, 0.1597], ["Ga", 0.8333, 0.5, 0.1597], ["Ga", 0.0, 0.8333, 0.1597], ["Ga", 1.0, 0.3333, 0.1597], ["N", 0.0, 0.5, 0.1729], ["N", 0.1667, 0.8333, 0.1729], ["N", 0.0, 0.0, 0.1729], ["N", 0.1667, 0.3333, 0.1729], ["N", 0.3333, 0.6667, 0.1729], ["N", 0.3333, 0.1667, 0.1729], ["N", 0.5, 0.5, 0.1729], ["N", 0.6667, 0.8333, 0.1729], ["N", 0.5, 0.0, 0.1729], ["N", 0.6667, 0.3333, 0.1729], ["N", 0.8333, 0.6667, 0.1729], ["N", 0.8333, 0.1667, 0.1729], ["Ga", 0.0, 0.5, 0.213], ["Ga", 0.1667, 0.8333, 0.213], ["Ga", 0.0, 0.0, 0.213], ["Ga", 0.1667, 0.3333, 0.213], ["Ga", 0.3333, 0.6667, 0.213], ["Ga", 0.3333, 0.1667, 0.213], ["Ga", 0.5, 0.5, 0.213], ["Ga", 0.6667, 0.8333, 0.213], ["Ga", 0.5, 0.0, 0.213], ["Ga", 0.6667, 0.3333, 0.213], ["Ga", 0.8333, 0.6667, 0.213], ["Ga", 0.8333, 0.1667, 0.213], ["N", 0.1667, 0.6667, 0.2261], ["N", 0.3333, 1.0, 0.2261], ["N", 0.1667, 0.1667, 0.2261], ["N", 0.3333, 0.5, 0.2261], ["N", 0.5, 0.8333, 0.2261], ["N", 0.5, 0.3333, 0.2261], ["N", 0.6667, 0.6667, 0.2261], ["N", 0.8333, 1.0, 0.2261], ["N", 0.6667, 0.1667, 0.2261], ["N", 0.8333, 0.5, 0.2261], ["N", 0.0, 0.8333, 0.2261], ["N", 1.0, 0.3333, 0.2261], ["H", 0.3333, 1.0, 0.247], ["H", 0.1667, 0.1667, 0.247], ["H", 0.3333, 0.5, 0.247], ["H", 0.5, 0.8333, 0.247], ["H", 0.6667, 0.6667, 0.247], ["H", 0.6667, 0.1667, 0.247], ["H", 0.8333, 0.5, 0.247], ["H", 0.0, 0.8333, 0.247], ["H", 1.0, 0.3333, 0.247], ["O", 0.7937, 0.4478, 0.7017], ["O", 0.2199, 0.6873, 0.8562], ["Ti", 0.1302, 0.574, 0.635], ["O", 0.644, 0.4621, 0.8555], ["Ti", 0.8061, 0.7772, 0.7321], ["O", 0.2425, 0.2296, 0.7929], ["O", 0.3464, 0.1293, 0.9625], ["O", 0.8002, 0.8662, 0.7623], ["O", 0.7552, 0.9055, 0.7128], ["O", 0.8016, 0.0113, 0.9136], ["O", 0.1116, 0.946, 0.8352], ["Ba", 0.5143, 0.8177, 0.7855], ["O", 0.0491, 0.5484, 0.7319], ["O", 0.8119, 0.1896, 0.714], ["Ti", 0.8757, 0.5165, 0.7359], ["Ti", 0.5858, 0.9058, 0.699], ["O", 0.8946, 0.7007, 0.6116], ["Ti", 0.1927, 0.0209, 0.8695], ["O", 0.9706, 0.4598, 0.6147], ["Ba", 0.7541, 0.6424, 0.8085], ["O", 0.1417, 0.3156, 0.6156], ["O", 0.2566, 0.8197, 0.7999], ["Ba", 0.1252, 0.3527, 0.7103], ["O", 0.996, 0.6528, 0.825], ["O", 0.9933, 0.8819, 0.7174], ["O", 0.5172, 0.4901, 0.6163], ["Ba", 0.7656, 0.5073, 0.6465], ["O", 0.9017, 0.8331, 0.6603], ["O", 0.1749, 0.9695, 0.6647], ["Ba", 0.2858, 0.4783, 0.8457], ["O", 0.0709, 0.6886, 0.6497], ["Ba", 0.0924, 0.5423, 0.7873], ["Ti", 0.1704, 0.802, 0.8311], ["Ba", 0.6437, 0.854, 0.8695], ["O", 0.0246, 0.5364, 0.9617], ["O", 0.0593, 0.1406, 0.6776], ["Ti", 0.027, 0.9636, 0.6827], ["Ba", 0.4545, 0.2171, 0.8245], ["O", 0.8614, 0.1245, 0.8612], ["Ti", 0.586, 0.4872, 0.888], ["O", 0.1756, 0.3946, 0.9579], ["Ti", 0.3631, 0.3956, 0.7769], ["O", 0.7772, 0.1075, 0.777], ["O", 0.4522, 0.8689, 0.9002], ["Ti", 0.5194, 0.4156, 0.7159], ["O", 0.1891, 0.6366, 0.9136], ["O", 0.8166, 0.3966, 0.7654], ["O", 0.7135, 0.2488, 0.6604], ["Ba", 0.2493, 0.2377, 0.9295], ["O", 0.2023, 0.8949, 0.611], ["O", 0.5234, 0.4344, 0.7922], ["O", 0.7072, 0.2553, 0.818], ["Ti", 0.2814, 0.8067, 0.887], ["Ba", 0.1316, 0.9826, 0.7653], ["Ba", 0.423, 0.6642, 0.9351], ["O", 0.0667, 0.3142, 0.9044], ["O", 0.6549, 0.7985, 0.8227], ["Ba", 0.9907, 0.7249, 0.9299], ["O", 0.5026, 0.4953, 0.9615], ["O", 0.7938, 0.6332, 0.9643], ["O", 0.9083, 0.4405, 0.9121], ["Ti", 0.6476, 0.4857, 0.9452], ["O", 0.4295, 0.7458, 0.6998], ["O", 0.0529, 0.3717, 0.8253], ["Ba", 0.4675, 0.0081, 0.6413], ["O", 0.3107, 0.202, 0.8683], ["Ti", 0.8154, 0.9978, 0.9502], ["O", 0.0175, 0.9928, 0.6145], ["Ba", 0.9652, 0.1252, 0.8131], ["O", 0.3661, 0.3753, 0.7376], ["O", 0.6229, 0.9146, 0.6625], ["O", 0.6513, 0.6011, 0.7234], ["Ti", 0.0559, 0.4619, 0.9289], ["Ba", 0.4667, 0.6339, 0.6533], ["Ti", 0.8164, 0.0546, 0.7414], ["O", 0.5551, 0.2606, 0.7212], ["O", 0.1754, 0.516, 0.6654], ["Ba", 0.2828, 0.2384, 0.6399], ["O", 0.9779, 0.0032, 0.9606], ["Ba", 0.5282, 0.1213, 0.9322], ["O", 0.5802, 0.9663, 0.7393], ["Ti", 0.0391, 0.8459, 0.631], ["O", 0.3036, 0.6725, 0.6158], ["O", 0.4776, 0.5687, 0.8868], ["Ti", 0.7092, 0.2271, 0.7831], ["Ti", 0.4843, 0.0669, 0.7355], ["O", 0.0485, 0.0433, 0.8881], ["O", 0.6782, 0.0139, 0.5993], ["O", 0.7277, 0.6015, 0.9119], ["Ti", 0.7, 0.2464, 0.6963], ["O", 0.1969, 0.9076, 0.9012], ["O", 0.5292, 0.0515, 0.6957], ["Ti", 0.9525, 0.1364, 0.8913], ["O", 0.8071, 0.146, 0.963], ["O", 0.5248, 0.1343, 0.7728], ["Ba", 0.1928, 0.7548, 0.6982], ["O", 0.3289, 0.5341, 0.7875], ["O", 0.5262, 0.3498, 0.9153], ["Ba", 0.891, 0.4153, 0.8568], ["O", 0.3411, 0.8334, 0.9768], ["O", 0.9959, 0.1393, 0.7456], ["O", 0.6635, 0.3458, 0.9623], ["O", 0.3046, 0.9595, 0.7355], ["O", 0.3181, 0.9472, 0.8574], ["O", 0.5042, 0.1843, 0.6004], ["Ba", 0.88, 0.1245, 0.6409], ["O", 0.6582, 0.8448, 0.9636], ["O", 0.4661, 0.4128, 0.6819], ["O", 0.8884, 0.6739, 0.7512]]}, "structure_after_r2scan": {"lattice_angstrom": [[9.567, 5.524, 0.0], [-9.567, 5.524, 0.0], [0.0, 0.0, 48.779]], "sites_fractional": [["Ga", 0.9902, 0.4888, 0.5766], ["Ga", 0.1711, 0.8345, 0.5742], ["Ga", 0.0129, 0.9994, 0.5759], ["Ga", 0.1661, 0.3308, 0.5791], ["Ga", 0.3272, 0.6646, 0.5774], ["Ga", 0.3522, 0.1655, 0.5719], ["Ga", 0.5026, 0.5027, 0.579], ["Ga", 0.6722, 0.857, 0.5752], ["Ga", 0.5102, 0.0159, 0.5736], ["Ga", 0.6495, 0.3192, 0.5735], ["Ga", 0.8381, 0.6723, 0.5759], ["Ga", 0.8242, 0.1523, 0.5733], ["N", 0.1592, 0.6594, 0.5632], ["N", 0.3361, 0.9951, 0.5594], ["N", 0.1794, 0.1686, 0.5638], ["N", 0.3335, 0.5012, 0.5643], ["N", 0.494, 0.8346, 0.5634], ["N", 0.5012, 0.3429, 0.5601], ["N", 0.6692, 0.6781, 0.5653], ["N", 0.8486, 0.0009, 0.5607], ["N", 0.6737, 0.1717, 0.559], ["N", 0.8238, 0.4941, 0.5642], ["N", 0.0044, 0.8324, 0.561], ["N", 0.996, 0.3249, 0.5633], ["Ga", 0.1658, 0.6655, 0.5228], ["Ga", 0.3331, 0.9988, 0.5205], ["Ga", 0.168, 0.1675, 0.523], ["Ga", 0.3334, 0.4997, 0.5237], ["Ga", 0.4981, 0.8325, 0.5225], ["Ga", 0.5003, 0.3357, 0.521], ["Ga", 0.6666, 0.668, 0.5236], ["Ga", 0.8358, 0.9998, 0.5213], ["Ga", 0.6677, 0.1675, 0.5201], ["Ga", 0.8322, 0.4992, 0.5229], ["Ga", 0.0005, 0.8337, 0.5218], ["Ga", 0.0001, 0.3322, 0.5229], ["N", 0.0, 0.5, 0.5088], ["N", 0.1667, 0.8333, 0.5088], ["N", 0.0, 0.0, 0.5088], ["N", 0.1667, 0.3333, 0.5088], ["N", 0.3333, 0.6667, 0.5088], ["N", 0.3333, 0.1667, 0.5088], ["N", 0.5, 0.5, 0.5088], ["N", 0.6667, 0.8333, 0.5088], ["N", 0.5, 0.0, 0.5088], ["N", 0.6667, 0.3333, 0.5088], ["N", 0.8333, 0.6667, 0.5088], ["N", 0.8333, 0.1667, 0.5088], ["Ga", 0.0, 0.5, 0.4687], ["Ga", 0.1667, 0.8333, 0.4687], ["Ga", 0.0, 0.0, 0.4687], ["Ga", 0.1667, 0.3333, 0.4687], ["Ga", 0.3333, 0.6667, 0.4687], ["Ga", 0.3333, 0.1667, 0.4687], ["Ga", 0.5, 0.5, 0.4687], ["Ga", 0.6667, 0.8333, 0.4687], ["Ga", 0.5, 0.0, 0.4687], ["Ga", 0.6667, 0.3333, 0.4687], ["Ga", 0.8333, 0.6667, 0.4687], ["Ga", 0.8333, 0.1667, 0.4687], ["N", 0.1667, 0.6667, 0.4556], ["N", 0.3333, 1.0, 0.4556], ["N", 0.1667, 0.1667, 0.4556], ["N", 0.3333, 0.5, 0.4556], ["N", 0.5, 0.8333, 0.4556], ["N", 0.5, 0.3333, 0.4556], ["N", 0.6667, 0.6667, 0.4556], ["N", 0.8333, 1.0, 0.4556], ["N", 0.6667, 0.1667, 0.4556], ["N", 0.8333, 0.5, 0.4556], ["N", 0.0, 0.8333, 0.4556], ["N", 1.0, 0.3333, 0.4556], ["Ga", 0.1667, 0.6667, 0.4155], ["Ga", 0.3333, 1.0, 0.4155], ["Ga", 0.1667, 0.1667, 0.4155], ["Ga", 0.3333, 0.5, 0.4155], ["Ga", 0.5, 0.8333, 0.4155], ["Ga", 0.5, 0.3333, 0.4155], ["Ga", 0.6667, 0.6667, 0.4155], ["Ga", 0.8333, 1.0, 0.4155], ["Ga", 0.6667, 0.1667, 0.4155], ["Ga", 0.8333, 0.5, 0.4155], ["Ga", 0.0, 0.8333, 0.4155], ["Ga", 1.0, 0.3333, 0.4155], ["N", 0.0, 0.5, 0.4023], ["N", 0.1667, 0.8333, 0.4023], ["N", 0.0, 0.0, 0.4023], ["N", 0.1667, 0.3333, 0.4023], ["N", 0.3333, 0.6667, 0.4023], ["N", 0.3333, 0.1667, 0.4023], ["N", 0.5, 0.5, 0.4023], ["N", 0.6667, 0.8333, 0.4023], ["N", 0.5, 0.0, 0.4023], ["N", 0.6667, 0.3333, 0.4023], ["N", 0.8333, 0.6667, 0.4023], ["N", 0.8333, 0.1667, 0.4023], ["Ga", 0.0, 0.5, 0.3622], ["Ga", 0.1667, 0.8333, 0.3622], ["Ga", 0.0, 0.0, 0.3622], ["Ga", 0.1667, 0.3333, 0.3622], ["Ga", 0.3333, 0.6667, 0.3622], ["Ga", 0.3333, 0.1667, 0.3622], ["Ga", 0.5, 0.5, 0.3622], ["Ga", 0.6667, 0.8333, 0.3622], ["Ga", 0.5, 0.0, 0.3622], ["Ga", 0.6667, 0.3333, 0.3622], ["Ga", 0.8333, 0.6667, 0.3622], ["Ga", 0.8333, 0.1667, 0.3622], ["N", 0.1667, 0.6667, 0.3491], ["N", 0.3333, 1.0, 0.3491], ["N", 0.1667, 0.1667, 0.3491], ["N", 0.3333, 0.5, 0.3491], ["N", 0.5, 0.8333, 0.3491], ["N", 0.5, 0.3333, 0.3491], ["N", 0.6667, 0.6667, 0.3491], ["N", 0.8333, 1.0, 0.3491], ["N", 0.6667, 0.1667, 0.3491], ["N", 0.8333, 0.5, 0.3491], ["N", 0.0, 0.8333, 0.3491], ["N", 1.0, 0.3333, 0.3491], ["H", 0.3333, 1.0, 0.3282], ["H", 0.1667, 0.1667, 0.3282], ["H", 0.3333, 0.5, 0.3282], ["H", 0.5, 0.8333, 0.3282], ["H", 0.6667, 0.6667, 0.3282], ["H", 0.6667, 0.1667, 0.3282], ["H", 0.8333, 0.5, 0.3282], ["H", 0.0, 0.8333, 0.3282], ["H", 1.0, 0.3333, 0.3282], ["Ga", 0.9975, 0.5006, 0.9985], ["Ga", 0.1851, 0.8356, 0.001], ["Ga", 0.004, 0.0038, 0.9985], ["Ga", 0.1654, 0.3472, 0.9948], ["Ga", 0.3326, 0.6839, 0.0025], ["Ga", 0.3337, 0.1658, 0.9982], ["Ga", 0.499, 0.5005, 0.9997], ["Ga", 0.6672, 0.8313, 0.002], ["Ga", 0.4835, 0.9831, 0.0026], ["Ga", 0.6628, 0.3318, 0.9998], ["Ga", 0.8306, 0.6615, 0.0002], ["Ga", 0.8286, 0.1655, 0.0002], ["N", 0.1596, 0.662, 0.015], ["N", 0.3324, 0.005, 0.0157], ["N", 0.1681, 0.1763, 0.0103], ["N", 0.334, 0.5099, 0.011], ["N", 0.5063, 0.8334, 0.016], ["N", 0.4972, 0.334, 0.013], ["N", 0.6666, 0.6653, 0.0137], ["N", 0.8358, 0.0003, 0.0132], ["N", 0.6567, 0.1594, 0.0118], ["N", 0.8313, 0.4958, 0.0133], ["N", 0.0067, 0.8335, 0.01], ["N", 0.9965, 0.3333, 0.0118], ["Ga", 0.1648, 0.6655, 0.0542], ["Ga", 0.333, 0.0013, 0.0545], ["Ga", 0.1674, 0.1691, 0.0514], ["Ga", 0.333, 0.5006, 0.0521], ["Ga", 0.5011, 0.8333, 0.055], ["Ga", 0.4993, 0.3329, 0.0528], ["Ga", 0.6662, 0.6659, 0.0534], ["Ga", 0.8341, 0.0004, 0.0531], ["Ga", 0.6653, 0.166, 0.0527], ["Ga", 0.8335, 0.4992, 0.053], ["Ga", 0.0012, 0.8337, 0.0521], ["Ga", 0.0007, 0.3339, 0.0521], ["N", 0.0, 0.5, 0.0664], ["N", 0.1667, 0.8333, 0.0664], ["N", 0.0, 0.0, 0.0664], ["N", 0.1667, 0.3333, 0.0664], ["N", 0.3333, 0.6667, 0.0664], ["N", 0.3333, 0.1667, 0.0664], ["N", 0.5, 0.5, 0.0664], ["N", 0.6667, 0.8333, 0.0664], ["N", 0.5, 0.0, 0.0664], ["N", 0.6667, 0.3333, 0.0664], ["N", 0.8333, 0.6667, 0.0664], ["N", 0.8333, 0.1667, 0.0664], ["Ga", 0.0, 0.5, 0.1065], ["Ga", 0.1667, 0.8333, 0.1065], ["Ga", 0.0, 0.0, 0.1065], ["Ga", 0.1667, 0.3333, 0.1065], ["Ga", 0.3333, 0.6667, 0.1065], ["Ga", 0.3333, 0.1667, 0.1065], ["Ga", 0.5, 0.5, 0.1065], ["Ga", 0.6667, 0.8333, 0.1065], ["Ga", 0.5, 0.0, 0.1065], ["Ga", 0.6667, 0.3333, 0.1065], ["Ga", 0.8333, 0.6667, 0.1065], ["Ga", 0.8333, 0.1667, 0.1065], ["N", 0.1667, 0.6667, 0.1196], ["N", 0.3333, 1.0, 0.1196], ["N", 0.1667, 0.1667, 0.1196], ["N", 0.3333, 0.5, 0.1196], ["N", 0.5, 0.8333, 0.1196], ["N", 0.5, 0.3333, 0.1196], ["N", 0.6667, 0.6667, 0.1196], ["N", 0.8333, 1.0, 0.1196], ["N", 0.6667, 0.1667, 0.1196], ["N", 0.8333, 0.5, 0.1196], ["N", 0.0, 0.8333, 0.1196], ["N", 1.0, 0.3333, 0.1196], ["Ga", 0.1667, 0.6667, 0.1597], ["Ga", 0.3333, 1.0, 0.1597], ["Ga", 0.1667, 0.1667, 0.1597], ["Ga", 0.3333, 0.5, 0.1597], ["Ga", 0.5, 0.8333, 0.1597], ["Ga", 0.5, 0.3333, 0.1597], ["Ga", 0.6667, 0.6667, 0.1597], ["Ga", 0.8333, 1.0, 0.1597], ["Ga", 0.6667, 0.1667, 0.1597], ["Ga", 0.8333, 0.5, 0.1597], ["Ga", 0.0, 0.8333, 0.1597], ["Ga", 1.0, 0.3333, 0.1597], ["N", 0.0, 0.5, 0.1729], ["N", 0.1667, 0.8333, 0.1729], ["N", 0.0, 0.0, 0.1729], ["N", 0.1667, 0.3333, 0.1729], ["N", 0.3333, 0.6667, 0.1729], ["N", 0.3333, 0.1667, 0.1729], ["N", 0.5, 0.5, 0.1729], ["N", 0.6667, 0.8333, 0.1729], ["N", 0.5, 0.0, 0.1729], ["N", 0.6667, 0.3333, 0.1729], ["N", 0.8333, 0.6667, 0.1729], ["N", 0.8333, 0.1667, 0.1729], ["Ga", 0.0, 0.5, 0.213], ["Ga", 0.1667, 0.8333, 0.213], ["Ga", 0.0, 0.0, 0.213], ["Ga", 0.1667, 0.3333, 0.213], ["Ga", 0.3333, 0.6667, 0.213], ["Ga", 0.3333, 0.1667, 0.213], ["Ga", 0.5, 0.5, 0.213], ["Ga", 0.6667, 0.8333, 0.213], ["Ga", 0.5, 0.0, 0.213], ["Ga", 0.6667, 0.3333, 0.213], ["Ga", 0.8333, 0.6667, 0.213], ["Ga", 0.8333, 0.1667, 0.213], ["N", 0.1667, 0.6667, 0.2261], ["N", 0.3333, 1.0, 0.2261], ["N", 0.1667, 0.1667, 0.2261], ["N", 0.3333, 0.5, 0.2261], ["N", 0.5, 0.8333, 0.2261], ["N", 0.5, 0.3333, 0.2261], ["N", 0.6667, 0.6667, 0.2261], ["N", 0.8333, 1.0, 0.2261], ["N", 0.6667, 0.1667, 0.2261], ["N", 0.8333, 0.5, 0.2261], ["N", 0.0, 0.8333, 0.2261], ["N", 1.0, 0.3333, 0.2261], ["H", 0.3333, 1.0, 0.247], ["H", 0.1667, 0.1667, 0.247], ["H", 0.3333, 0.5, 0.247], ["H", 0.5, 0.8333, 0.247], ["H", 0.6667, 0.6667, 0.247], ["H", 0.6667, 0.1667, 0.247], ["H", 0.8333, 0.5, 0.247], ["H", 0.0, 0.8333, 0.247], ["H", 1.0, 0.3333, 0.247], ["O", 0.8111, 0.4294, 0.7011], ["O", 0.2194, 0.6788, 0.8557], ["Ti", 0.1338, 0.5665, 0.6351], ["O", 0.6253, 0.4538, 0.8542], ["Ti", 0.8157, 0.7564, 0.7316], ["O", 0.2548, 0.21, 0.7898], ["O", 0.3316, 0.1232, 0.9624], ["O", 0.8066, 0.8488, 0.7621], ["O", 0.7643, 0.8838, 0.7128], ["O", 0.7951, 0.9933, 0.9129], ["O", 0.0976, 0.9254, 0.8355], ["Ba", 0.4974, 0.7934, 0.7833], ["O", 0.0624, 0.5431, 0.7321], ["O", 0.8221, 0.1664, 0.712], ["Ti", 0.886, 0.5008, 0.7356], ["Ti", 0.5966, 0.8882, 0.6996], ["O", 0.8938, 0.6954, 0.6122], ["Ti", 0.1928, 0.0112, 0.8684], ["O", 0.9737, 0.4584, 0.6143], ["Ba", 0.7507, 0.6284, 0.8095], ["O", 0.1491, 0.314, 0.6158], ["O", 0.2468, 0.8052, 0.7987], ["Ba", 0.1243, 0.3373, 0.7115], ["O", 0.9929, 0.6346, 0.8252], ["O", 0.0022, 0.8578, 0.7171], ["O", 0.5158, 0.478, 0.6154], ["Ba", 0.7762, 0.4918, 0.647], ["O", 0.9177, 0.8442, 0.6601], ["O", 0.1901, 0.9601, 0.6646], ["Ba", 0.3412, 0.4942, 0.8399], ["O", 0.0718, 0.6791, 0.6499], ["Ba", 0.0936, 0.5257, 0.7877], ["Ti", 0.1649, 0.7872, 0.831], ["Ba", 0.6352, 0.8508, 0.868], ["O", 0.0233, 0.5356, 0.9618], ["O", 0.0819, 0.1347, 0.6789], ["Ti", 0.0481, 0.958, 0.6838], ["Ba", 0.467, 0.2096, 0.8236], ["O", 0.8644, 0.1083, 0.8602], ["Ti", 0.5816, 0.4794, 0.8881], ["O", 0.1752, 0.3938, 0.958], ["Ti", 0.369, 0.3765, 0.7733], ["O", 0.792, 0.0885, 0.779], ["O", 0.4512, 0.8627, 0.8999], ["Ti", 0.532, 0.3971, 0.7134], ["O", 0.1881, 0.6305, 0.9133], ["O", 0.8315, 0.3716, 0.7633], ["O", 0.7201, 0.229, 0.6597], ["Ba", 0.2465, 0.2395, 0.9289], ["O", 0.2046, 0.8836, 0.6107], ["O", 0.5281, 0.4259, 0.7904], ["O", 0.7288, 0.2558, 0.8178], ["Ti", 0.2788, 0.7963, 0.8868], ["Ba", 0.1378, 0.9536, 0.766], ["Ba", 0.422, 0.6583, 0.935], ["O", 0.0445, 0.2982, 0.9058], ["O", 0.5898, 0.7331, 0.8241], ["Ba", 0.9863, 0.7217, 0.9288], ["O", 0.5007, 0.4891, 0.9613], ["O", 0.7913, 0.6257, 0.9638], ["O", 0.9098, 0.4483, 0.912], ["Ti", 0.6447, 0.4775, 0.9449], ["O", 0.4407, 0.7288, 0.7014], ["O", 0.0858, 0.3689, 0.8258], ["Ba", 0.4792, 0.9985, 0.6418], ["O", 0.3064, 0.1906, 0.8643], ["Ti", 0.8109, 0.9911, 0.95], ["O", 0.0261, 0.9877, 0.6136], ["Ba", 0.0013, 0.1286, 0.8138], ["O", 0.3775, 0.3575, 0.7341], ["O", 0.6264, 0.8923, 0.6626], ["O", 0.6682, 0.5823, 0.7203], ["Ti", 0.0513, 0.4582, 0.9293], ["Ba", 0.4661, 0.6155, 0.6533], ["Ti", 0.8233, 0.0256, 0.7434], ["O", 0.5682, 0.2453, 0.7204], ["O", 0.1816, 0.512, 0.6658], ["Ba", 0.29, 0.229, 0.639], ["O", 0.9734, 0.9987, 0.9606], ["Ba", 0.5062, 0.1037, 0.9328], ["O", 0.597, 0.9545, 0.7396], ["Ti", 0.044, 0.8389, 0.6309], ["O", 0.3061, 0.6667, 0.6159], ["O", 0.4718, 0.5589, 0.8882], ["Ti", 0.7251, 0.21, 0.7836], ["Ti", 0.4989, 0.0544, 0.7357], ["O", 0.0559, 0.0409, 0.8894], ["O", 0.6944, 0.0129, 0.601], ["O", 0.7248, 0.5933, 0.9115], ["Ti", 0.7132, 0.2275, 0.6958], ["O", 0.2011, 0.9017, 0.9009], ["O", 0.5393, 0.033, 0.6959], ["Ti", 0.9482, 0.1214, 0.8916], ["O", 0.8056, 0.1412, 0.9625], ["O", 0.5406, 0.1185, 0.7732], ["Ba", 0.2061, 0.7437, 0.6977], ["O", 0.3236, 0.5103, 0.7809], ["O", 0.5199, 0.3401, 0.9149], ["Ba", 0.9253, 0.407, 0.8577], ["O", 0.3438, 0.8358, 0.9762], ["O", 0.004, 0.1192, 0.7452], ["O", 0.6558, 0.3349, 0.962], ["O", 0.3193, 0.9434, 0.7361], ["O", 0.3149, 0.938, 0.856], ["O", 0.5034, 0.1689, 0.5995], ["Ba", 0.8794, 0.0878, 0.6433], ["O", 0.6549, 0.8391, 0.9638], ["O", 0.4868, 0.3943, 0.6789], ["O", 0.8909, 0.6531, 0.7523]]}, "definitions": "The barrier for holes is the channel's valence edge less the insulator's, and that for electrons is the insulator's conduction edge less the channel's. By our own rule, the glass's valence edge passes over one filled level for every 20 anions, which in oxides usually puts it 0.2 to 0.7 eV under the highest, and with nitrogen can put it further. Its conduction edge passes over up to as many empty levels that are spread over fewer than ten atoms.", "run_times": ["r²SCAN and HSE06 on the channel's crystal (4 atoms): 11 s on 16 vCPUs (Intel Xeon).", "melt, quench and vibrations of the glass with PET-MAD, 6 runs (100 atoms): 1,839 to 3,179 s each on 4 vCPUs (AMD EPYC).", "r²SCAN relaxation of the glass in the DFT code, 6 runs (100 atoms): 161 to 1,033 s each on 16 vCPUs (AMD EPYC, Intel Xeon).", "levels of the glass in the DFT code, once with HSE06 and twice with dielectric-dependent PBE0, 6 runs (100 atoms): 462 to 707 s each on 16 vCPUs (AMD EPYC, Intel Xeon).", "melt and quench of the insulator on the channel with PET-MAD, 10 runs (277 atoms): 1,230 to 12,108 s each on 16 vCPUs (AMD EPYC, Intel Xeon).", "r²SCAN relaxation of the stack in the DFT code, 10 runs (367 atoms): 346 to 1,459 s each on 16 vCPUs (AMD EPYC, Intel Xeon)."]}